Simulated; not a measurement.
{"formula": "MgNiO2", "space_group": "P4/mmm", "property": "lattice thermal conductivity", "of": {"temperature_K": 300}, "method": {"name": "the phonons' Boltzmann equation with three-phonon, four-phonon and isotope scattering but none by spins, and wave-like tunnelling between branches, on forces from r²SCAN+U", "program": "The DFT code, phono3py 4.13 and FourPhonon 1.3, with our own scripts for the force constants", "known_error": "In our test of r²SCAN near 300 K on 44 crystals that are bonded in three dimensions, it lay typically 13% above single crystals' measured values and 50% above polycrystals', and one in ten was off by a factor of 2. None of those was a metal or a magnet, or held hydrogen."}, "notes": ["The crystal is taken as perfectly ordered, and any mixing of its elements on one kind of site, as in a solid solution, would usually lower the conductivity, and greatly if their masses differ widely.", "The conductivity is a mean over directions, for the perfect lattice as it is at 0 K, whether or not that survives to this temperature.", "The force constants were fitted to the forces in 70 randomly displaced supercells, with Born charges found by perturbation theory with PBEsol+U, on the crystal as relaxed in that, with a U of 6.2 eV on Ni.", "The strongest bonds set the cubic forces' share, which says little of a loosely held atom.", "The carriers' medians are weighted by the heat that each mode carries, and that of the free path needn't be the product of the other two. These medians follow whichever modes still carry the heat, so more scattering can raise them.", "Branches are counted from the lowest at each wavevector.", "The phonons' mesh has 3,757 wavevectors, and a listed mode's share of the heat is that of all its equivalent wavevectors together. The modes nearest Γ also stand for the longer waves that the mesh misses, so their shares, and those of the lowest frequencies, depend on the mesh.", "Tunnelling between branches is in the conductivity, and is left out of the shares of the heat and of the medians.", "The grains' walls are taken to scatter every phonon. The values by axis within one grain have the bulk crystal's tunnelling.", "An element's sites are numbered in the order in which the structure lists them.", "The heat capacity and the diffusivity too are the vibrations' alone.", "Wavevectors q are in the reciprocal axes of the conventional cell.", "The remaining notes are on the crystal's structure and ground state.", "In our tests on oxides of divalent Mn or Ni, the gap in r²SCAN with a U was mostly too narrow, by up to 1.8 eV.", "r²SCAN+U can choose the wrong magnetic order, or give one to a crystal that really has none."], "structure": {"cell": {"a": 2.963, "c": 4.182}, "sites": [["Mg", "1a", 0, 0, 0], ["Ni", "1d", 0.5, 0.5, 0.5], ["O", "1b", 0, 0, 0.5], ["O", "1c", 0.5, 0.5, 0]], "relaxed_in": "r²SCAN+U (U = 2.4 eV on Ni)", "starting_structure": "a calculated one from the Open Quantum Materials Database"}, "values": {"conductivity_W_per_m_K": 44, "conductivity_by_axis_W_per_m_K": {"a": 45, "b": 45, "c": 43}, "isotopically_pure_conductivity_W_per_m_K": 47, "conductivity_in_100_nm_grains_W_per_m_K": 19, "conductivity_by_axis_within_one_100_nm_grain_W_per_m_K": {"a": 21, "b": 21, "c": 15}, "frequency_below_which_heat_is_carried_in_100_nm_grains_cm-1": {"50%": 200, "90%": 396}, "percent_of_heat_by_the_lowest_three_branches_in_100_nm_grains": 57, "lattice_thermal_diffusivity_mm2_per_s": 13, "isochoric_heat_capacity_MJ_per_m3_K": 3.48, "heat_carriers": {"median_free_path_nm": 190, "median_speed_km_per_s": 4.7, "median_lifetime_ps": 41, "percent_of_heat_capacity_that_carries_half_the_heat": 0.35}, "frequency_below_which_heat_is_carried_cm-1": {"50%": 88, "90%": 317}, "percent_of_heat_by_frequency_cm-1": {"0 to 50": 29, "50 to 100": 26, "100 to 150": 14, "150 to 200": 7, "200 to 250": 5, "250 to 300": 7, "300 to 350": 5, "350 to 400": 2, "over 400": 4}, "percent_of_heat_by_branch": {"1": 38, "2": 27, "3": 14, "4": 7, "5": 7, "6": 2, "7 to 12": 5}, "modes_that_carry_the_most_heat": [{"branch": 1, "at": "q = (1/17, 0, 0)", "equivalent_wavevectors": 4, "frequency_cm-1": 32, "speed_km_per_s": 4.8, "lifetime_ps": 810, "percent_of_heat": 9.8}, {"branch": 1, "at": "q = (0, 0, 1/13)", "equivalent_wavevectors": 2, "frequency_cm-1": 30, "speed_km_per_s": 4.8, "lifetime_ps": 1100, "percent_of_heat": 5.8}, {"branch": 2, "at": "q = (0, 0, 1/13)", "equivalent_wavevectors": 2, "frequency_cm-1": 30, "speed_km_per_s": 4.8, "lifetime_ps": 1100, "percent_of_heat": 5.8}, {"branch": 2, "at": "q = (1/17, 1/17, 1/13)", "equivalent_wavevectors": 8, "frequency_cm-1": 55, "speed_km_per_s": 4.8, "lifetime_ps": 200, "percent_of_heat": 3.5}, {"branch": 3, "at": "q = (1/17, 0, 1/13)", "equivalent_wavevectors": 8, "frequency_cm-1": 74, "speed_km_per_s": 8.0, "lifetime_ps": 64, "percent_of_heat": 3.5}, {"branch": 2, "at": "q = (1/17, 1/17, 0)", "equivalent_wavevectors": 4, "frequency_cm-1": 46, "speed_km_per_s": 4.7, "lifetime_ps": 350, "percent_of_heat": 3.4}, {"branch": 1, "at": "q = (1/17, 1/17, 0)", "equivalent_wavevectors": 4, "frequency_cm-1": 45, "speed_km_per_s": 4.7, "lifetime_ps": 340, "percent_of_heat": 3.3}, {"branch": 3, "at": "q = (1/17, 0, 0)", "equivalent_wavevectors": 4, "frequency_cm-1": 54, "speed_km_per_s": 8.0, "lifetime_ps": 69, "percent_of_heat": 2.3}], "heat_capacity_weighted_anharmonic_linewidth_percent_of_frequency": 1.0, "cubic_forces_at_classical_thermal_displacements_percent_of_harmonic": 15, "four_phonon_percent_of_heat_carrying_phonons_scattering": 7, "tunnelling_percent_of_conductivity": 1}, "ground_state": {"method": "r²SCAN+U", "program": "dft", "energy_above_hull_meV_per_atom": 0, "magnetic_order": "antiferromagnetic"}, "notes_on_the_results": {"notes": ["The forces are those of the antiferromagnetic state that was calculated, at 0 K. Its spins then have less symmetry than the crystal, so the fit averages the force constants over their domains, and misses the harmonic forces by 1.0%. Heat that the spins carry is left out, and so is their scattering of phonons. That scattering would lower the lattice's part, above all where the spins are disordered. In our test at 300 K, MnF₂, MnO and MnTe, and NiO and Fe₂O₃ with a U, came out at 0.7 to 1.4 times their measured conductivities, but Cr₂O₃ at 3.4 times.", "The conductivity would be 9% higher without four-phonon scattering, and 1% lower in the relaxation-time approximation.", "Our own correction for the longest sound waves, which phono3py's mesh samples poorly, gives 15% of the conductivity.", "By the fitted force constants, the lowest optical mode at Γ is 230 cm⁻¹, moving the atoms mostly perpendicular to c, with 47% of its kinetic energy on Mg, 36% on Ni and 18% on O (17% on O2); and the lowest mode of the waves that double the cell, at Z, is 148 cm⁻¹, moving the atoms mostly perpendicular to c, with 87% of its kinetic energy on Ni and 13% on O (13% on O1).", "A separate calculation of its harmonic spectrum, by frozen waves, found no imaginary mode at its own wavevectors."]}, "run_times": {"this_property": ["Drawing of randomly displaced supercells: 1 s on 4 vCPUs (Intel Xeon).", "r²SCAN+U single point, 56 runs (spin-polarised): from 6 s (24 atoms, 2×2×2 k-mesh) to 33 s (40 atoms, 2×2×2 k-mesh) on 4 vCPUs (AMD EPYC), summing to 16 min.", "r²SCAN+U single point, 18 runs (spin-polarised): from 10 s (32 atoms, 20 k-points) to 26 s (40 atoms, 18 k-points) on 16 vCPUs (AMD EPYC), summing to 4.1 min.", "PBEsol+U single point, 2 runs (8 atoms, spin-polarised): 7 s (120 k-points) and 9 s (540 k-points) on 4 vCPUs.", "PBEsol+U relaxation (8 atoms, 120 k-points, spin-polarised, 5 steps): 5 s on 16 vCPUs (AMD EPYC).", "PBEsol+U single point with band energies, 2 runs (8 atoms, 540 k-points, spin-polarised): 9 s (bands at 143 k-points) and 11 s (bands at 39 k-points) on 4 vCPUs.", "PBEsol+U DFPT permittivity and Born charges with their ground state (8 atoms, 120 k-points, 480-point k-mesh for the field's response in a reduced basis, 800-point k-mesh for the sum of the electric susceptibility, spin-polarised): 2.1 min on 4 vCPUs (AMD EPYC).", "phono3py and FourPhonon, phonon Boltzmann transport with three-phonon scattering and randomly sampled four-phonon processes, after a fit of force constants to given forces (4 atoms, 3,757 three-phonon q-points): 3.0 min on 16 vCPUs (AMD EPYC).", "Together these used 3.2 vCPU-hours."]}}